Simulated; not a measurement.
{"formula": "Ba6As3S", "space_group": "P2_1/c", "property": "band gap", "method": {"name": "HSE06, without phonons or spin–orbit coupling", "program": "dft", "known_error": "In our tests HSE06 left no gap in two magnets that are measured to have one of about 1 eV or more."}, "notes": ["The calculation keeps the crystal's symmetry, so it could miss a gap that needs orbitals or charges to order, or atoms to pair.", "The remaining notes are on the crystal's structure and ground state.", "r²SCAN+rVV10 can give a metal moments that are too large, or that the real one lacks, and can choose the wrong order."], "caution": "The crystal's structure or ground state is in some doubt; see the notes after the results.", "structure": {"cell": {"a": 7.79, "b": 8.703, "c": 13.789, "beta": 123.17}, "sites": [["Ba", "4e", 0.0972, 0.0629, 0.2527], ["Ba", "4e", 0.2613, 0.6875, 0.0789], ["Ba", "4e", 0.4023, 0.187, 0.0774], ["As", "2a", 0, 0, 0], ["As", "4e", 0.3002, 0.0992, 0.7517], ["S", "2d", 0.5, 0, 0.5]], "relaxed_in": "r²SCAN+rVV10", "starting_structure": "a calculated one from the Alexandria database"}, "values": {"band_gap_eV": 0.0}, "ground_state": {"method": "r²SCAN+rVV10", "program": "dft", "energy_above_hull_meV_per_atom": 101, "band_gap_eV": 0.0, "magnetic_order": "ferromagnetic", "kind_of_order_is_decided_in_this_method": false}, "notes_on_the_results": {"notes": ["It isn't counted as a half-metal in HSE06: the minority spin has a gap of 1.30 eV, but the Fermi level lies at or beyond its upper edge.", "The remaining notes are on the crystal's structure and ground state.", "The magnetic order is undecided, since a rougher run with opposed spins, which are slight within the atomic spheres, ended near or below parallel spins and wasn't followed up."]}, "run_times": {"this_property": ["HSE06 single point with band energies (20 atoms, 18 k-points, bands at 13 k-points, spin-polarised): 2.5 min on 32 vCPUs (Intel Xeon)."]}}